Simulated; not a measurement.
{"property": "core-level binding energies and their shifts (XPS)", "surface": "Si(111), with one H on each top Si atom", "species": "What this step leaves on the surface.", "step": "Ligand exchange on a hydrogen-ended face, on Si(111), with one H on each top Si atom: MoO₂Cl₂ binds at Si–H and loses Cl as HCl", "equation": "Si–H* + MoO₂Cl₂ → Si–MoO₂Cl* + HCl", "notation": "A star marks what is bound to the surface.", "molecules": ["MoO₂Cl₂, dichlorodioxomolybdenum", "HCl, hydrogen chloride"], "structure_from": "r²SCAN+rVV10 in our DFT code relaxed it, after a search with a learned potential. In that functional the step's energy is +0.68 eV, where a negative one is downhill. That doesn't show that the step occurs, and the product may have lower forms.", "series": ["Core levels after a step on several surfaces: MoO₂Cl₂ binds at X–H and loses Cl as HCl, changing the surface"], "slab": "The slab was cut from the bulk crystal, with 3 bilayers and an H-capped back. The lowest bilayer and its H are held. Here its cell has 54 Si, 17 H, Mo, 2 O and Cl in all, on 1.15 nm², which makes 0.87 of the added species per nm².", "definition": "A binding energy is the energy that takes one electron out of that atom's core shell, with the other electrons relaxed and the nuclei held, as in the main line of an X-ray photoelectron spectrum (XPS). It counts from the clean face's vacuum level, with the substrate's own lines held where they are on the clean face, as spectra are aligned in practice. A measured spectrum counts from the sample's Fermi level, and so lies several eV lower, so it's the distances between the lines here, the substrate's included, that compare with one. A shift is this line less the other, so that a positive one is a higher binding energy. Its initial-state part is the change in the depth of the shell's Kohn–Sham level without a hole, and its final-state part is the rest, which is negative where the hole is better screened. Satellites, multiplets and vibrations are left out.", "method": "Plane-wave PAW DFT in VASP 6.6.1, in r²SCAN, HSE06 and PBEsol, all on that one structure, with a cutoff of 450 eV, real-space projectors, Gaussian smearing of 0.05 eV, a shifted 2×2 mesh, and the Coulomb kernel cut off across the vacuum. The PAW files are Si_GW, H, Mo_sv, O and Cl_GW. Each energy is the difference of two self-consistent total energies, with and without the hole (ΔSCF). The hole is spherical and has no spin, and the rest of the core is frozen. The runs have no spin. The electron leaves the slab. Our own classical correction turns the thin slab, with a hole in every cell, into a thick solid with one hole. It treats the hole as a charge in a layered dielectric (after Komsa and Pasquarello, Phys. Rev. Lett. 110, 095505, 2013), whose permittivity is the slab's own answer to a field in r²SCAN. With a hole the bands' fillings are held, with few or no empty bands, so VASP's warnings of too few bands and of their order are expected. The energy is minimised until a step gains under 3 meV, or for at most 16 steps (twice, if those still gain over 30), in PBEsol from the ground state's orbitals, and then in each other functional from the last one's. That aims at the state which grows out of the ground state, though where the hole pulls an empty level down, electrons can drift into it. HSE06 took one point of that mesh, plus r²SCAN's change from there to the whole mesh. Charges are Bader's, from critic2, and count the hole's own. They're only a rough guide to a shift, since a hole makes its atom's basin swell, and the border between two atoms of one element moves easily. So a species' gain of Bader electrons overstates what the hole draws from the slab, most of all where its atom is bonded to the surface. A bond here is a distance within about 0.4 Å of the sum of two covalent radii.", "scale": "", "known_errors": "Our lab check was on bare and ended faces of Si, Ge, diamond and SiC, small organic molecules on Si and Ge, and bare III–V faces. r²SCAN missed 31 measured shifts between two lines of one element in one sample by 0.12 eV on average, or 25% of their mean size (HSE06 by 0.12 eV and PBEsol by 0.14 eV), and by 0.6 at most, and had the right sign in 24 of the 25 of 0.2 eV or more. It missed 6 distances between lines of unlike elements by 0.17 eV on average, or 0.06% (HSE06 by 0.16 eV and PBEsol by 0.24 eV), and by 0.3 at most. In a change of those from one species or surface to another it missed by 0.23 eV, or 25% of the changes' mean size. That met our own marks. It had no case like this one, with such a species on this sort of substrate, so these values' errors may be larger. A transition metal's own line in a compound is less sure: r²SCAN missed 6 measured shifts of Ti, Cr, Fe and Co between gases by 0.45 eV on average, or 18% (HSE06 by 0.30 eV). The scale of Mo is set in a metallic crystal, and carries over to other materials less well. On such scales r²SCAN's binding energies of gases were off from measurements by -0.1 to +0.1 eV for Sn, -1.2 to -0.3 eV for Ti, -1.1 to -0.3 eV for Cr, +0.3 to +0.4 eV for Fe and +0.2 to +0.9 eV for Co (at most 0.3%), and no other element was tested. A distance between such a line and another element's has that error too, and shifts between like compounds should be surer. On the molecules by which we chose the PAW files, r²SCAN's shifts differed on average from those of all-electron PySCF, whose whole core relaxes, by 0.17 eV for Mo (3%; 4 molecules; 0.04 eV in the final-state part alone), 0.09 eV for Cl (3%; 7 molecules; 0.03 eV in the final-state part alone), 0.03 eV for O (2%; 8 molecules; 0.05 eV in the final-state part alone) and 0.18 eV for Si (7%; 6 molecules; 0.11 eV in the final-state part alone). In tests on a few insulators and semiconductors, a line moved by 0.03 eV on average and 0.16 at most with the holes twice as far apart, at the same coverage (21 holes, in PBEsol); by 0.03 eV on average and 0.10 at most with a thicker slab (9 holes, in PBEsol); by 0.01 eV on average and 0.08 at most with a finer k-mesh (15 holes, in PBEsol); by 0.03 eV on average and 0.13 at most with a cutoff of 600 eV and exact projectors (9 holes, in r²SCAN). No shift of a surface species from a free molecule was checked against measurements, and such a one also has the error of the face's vacuum level. The lines are for this coverage, and include the field of the species in the other cells. In three PBEsol tests outside metals, a quarter of the coverage moved a line by 0.14 to 0.37 eV, or 14 to 27% of the species' change to the vacuum level. A line also depends on its structure: bonds 0.02 Å shorter moved one molecule's Hf 4f by 0.22 eV.", "substrate": {"about": "Its own lines are of a hole on one atom near the clean slab's middle, which is only 4 Å under its outermost atoms, moved by their initial-state shifts to the mean of that element's atoms there.", "binding_energy_eV": {"Si 2p3/2": {"r²SCAN": 103.99, "HSE06": 104.06, "PBEsol": 104.13}}, "electronic_permittivity_in_the_slab's_middle_in_r²SCAN": 10.9, "change_of_the_vacuum_level_from_the_clean_face's_in_r²SCAN_eV": 0.4}, "lines": [{"line": "Mo 3d5/2", "atom": "Mo1", "which_is": "Mo in ClMoO2, bonded to 2 O and Cl, and to Si of the surface", "atoms_like_it_with_itself": 1, "bond_lengths_ang": {"O": [1.69, 1.69], "Cl": [2.26], "surface Si": [2.55]}, "height_over_the_clean_face's_outermost_heavy_atom_ang": 2.5, "doubt": "Its energy was slow to settle, probably as electrons drifted into a level that the hole pulls down. So every functional's value may include some or all of that transfer, and a measured line may be split, or lie higher. ", "binding_energy_eV": {"r²SCAN": 235.49, "HSE06": 236.15, "PBEsol": 235.17}, "shifts": [{"from": "free MoO2Cl2's Mo bonded to 2 O and 2 Cl", "eV": {"r²SCAN": -4.12, "HSE06": -4.12, "PBEsol": -3.98}, "initial-state_part_in_r²SCAN_eV": -1.26, "final-state_part_in_r²SCAN_eV": -2.86}], "in_r²SCAN": {"bader_charge_without_and_with_the_hole_e": [2.0, 1.58], "species'_gain_of_bader_electrons_with_the_hole": 0.85, "correction_for_the_hole's_images_already_included_eV": 2.45}}, {"line": "Cl 2p3/2", "atom": "Cl2", "which_is": "Cl in ClMoO2, bonded to Mo", "atoms_like_it_with_itself": 1, "bond_lengths_ang": {"Mo": [2.26]}, "height_over_the_clean_face's_outermost_heavy_atom_ang": 3.5, "doubt": "Its energy was slow to settle, probably as electrons drifted into a level that the hole pulls down. So every functional's value may include some or all of that transfer, and a measured line may be split, or lie higher. ", "binding_energy_eV": {"r²SCAN": 204.11, "HSE06": 204.19, "PBEsol": 204.11}, "shifts": [{"from": "free MoO2Cl2's Cl bonded to Mo", "eV": {"r²SCAN": -2.43, "HSE06": -2.4, "PBEsol": -2.46}, "initial-state_part_in_r²SCAN_eV": -0.6, "final-state_part_in_r²SCAN_eV": -1.83}], "in_r²SCAN": {"bader_charge_without_and_with_the_hole_e": [-0.51, 0.1], "species'_gain_of_bader_electrons_with_the_hole": 0.42, "correction_for_the_hole's_images_already_included_eV": 2.86}}, {"line": "O 1s", "atom": "O3", "which_is": "O in ClMoO2, bonded to Mo", "atoms_like_it_with_itself": 2, "bond_lengths_ang": {"Mo": [1.69]}, "height_over_the_clean_face's_outermost_heavy_atom_ang": 2.8, "doubt": "Its energy was slow to settle, probably as electrons drifted into a level that the hole pulls down. So every functional's value may include some or all of that transfer, and a measured line may be split, or lie higher. ", "binding_energy_eV": {"r²SCAN": 535.26, "HSE06": 535.32, "PBEsol": 535.42}, "shifts": [{"from": "free MoO2Cl2's O bonded to Mo", "eV": {"r²SCAN": -3.13, "HSE06": -3.12, "PBEsol": -3.05}, "initial-state_part_in_r²SCAN_eV": -0.75, "final-state_part_in_r²SCAN_eV": -2.38}], "in_r²SCAN": {"bader_charge_without_and_with_the_hole_e": [-0.8, -0.55], "species'_gain_of_bader_electrons_with_the_hole": 0.64, "correction_for_the_hole's_images_already_included_eV": 2.57}}, {"line": "Si 2p3/2", "atom": "Si4", "which_is": "surface Si bonded to 3 Si, and to Mo of the species", "atoms_like_it_with_itself": 1, "bond_lengths_ang": {"Si": [2.35, 2.35, 2.35], "species Mo": [2.55]}, "height_over_the_clean_face's_outermost_heavy_atom_ang": 0.0, "binding_energy_eV": {"r²SCAN": 103.99, "HSE06": 104.12, "PBEsol": 104.14}, "shifts": [{"from": "the substrate's own line", "eV": {"r²SCAN": 0.0, "HSE06": 0.05, "PBEsol": 0.01}, "initial-state_part_in_r²SCAN_eV": -0.05, "final-state_part_in_r²SCAN_eV": 0.05}], "in_r²SCAN": {"bader_charge_without_and_with_the_hole_e": [-0.11, -1.36], "correction_for_the_hole's_images_already_included_eV": 2.47}}], "agreement_of_the_functionals": {"shifts_whose_sign_they_agree_on": 3, "shifts_whose_sign_they_disagree_on": 0, "other_shifts_within_0.1_eV_of_zero_in_one_or_more": 1, "their_mean_span": "0.09 eV, or 4% of the shifts' mean size"}, "clean_face's_top_atoms'_binding_energies_in_r²SCAN_eV": ["Si bonded to H and 3 Si, 0.0 Å deep: 104.18", "Si bonded to 4 Si, 0.8 Å deep: 104.00"], "structure": {"about": "In Å, with z along the outward normal. The atoms with lines are numbered, and the rest of the species and the slab's nearest atoms follow.", "cell_ang": [[11.531, 0.0, 0.0], [-5.766, 9.986, 0.0], [0.0, 0.0, 22.0]], "atoms": ["Mo1 0.00 0.00 0.00", "Cl2 1.70 -1.14 0.95", "O3 0.04 1.66 0.27", "Si4 0.06 -0.10 -2.55", "O -1.53 -0.60 0.37", "Si -1.88 1.02 -3.27", "Si 0.05 -2.34 -3.26", "Si 1.99 1.02 -3.27", "H -3.82 -0.09 -1.01", "H -1.90 3.24 -1.00", "H 2.01 3.25 -1.00", "H 1.98 -3.47 -1.02", "H 3.93 -0.08 -1.01", "H -1.86 -3.45 -1.00"]}, "run_times": ["the ground state of a slab in VASP, in PBEsol and then r²SCAN, with its answer to a field (75 atoms): 452 s on 16 vCPUs (AMD EPYC).", "the ground state of a slab in VASP, in PBEsol and then r²SCAN and then HSE06 (75 atoms): 585 s on 16 vCPUs (AMD EPYC).", "a core hole of a slab in VASP, in PBEsol and then r²SCAN, 4 runs (75 atoms): 264 to 387 s each on 16 vCPUs (AMD EPYC, Intel Xeon).", "a core hole of a slab in VASP, in PBEsol and then r²SCAN and then HSE06, 4 runs (75 atoms): 320 to 605 s each on 16 vCPUs (AMD EPYC)."]}